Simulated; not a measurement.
{"material": "amorphous CaSiO₃ on GaN", "family": "amorphous insulators on GaN and silicon carbide", "design": {"channel": "GaN", "host": "Si", "guest": "Ca", "share": 0.5, "nitrogen": 0}, "what": "one cell of amorphous CaSiO₃", "formula": "Ca23O69Si23", "method": "Quenched from the melt with the learned potential PET-MAD, which also gave the vibrations, and relaxed with its cell in r²SCAN (our DFT code). The gap with vibrations is from one snapshot, so its difference from the gap at rest is noisy. A gap is at Γ. It passes over one filled level for every 20 anions, and up to as many empty ones that are spread over fewer than ten atoms. The optical permittivity is from r²SCAN in VASP.", "check_against_measurements": {"summary": "Barriers for holes were compared with 18 photoemission values from three groups, mostly of simple oxides on GaN. A change of insulator within one group's values was 0.63 eV off, against 1.03 eV for predicting no change, but among the metal oxides alone it was hardly better than predicting no change. Barriers for electrons failed the same check (1.6 eV off, no better than no change), and oxynitrides, the interface's own dipole and the other properties are unchecked.", "properties": {"barrier for holes": {"bar": "missed, with an error in a change of 0.63 eV, where 0.5 was allowed and predicting no change gives 1.03", "least_change_taken_as_resolved": "0.65 eV"}}, "failed": {"barrier for electrons": "an error in a change of 1.63 eV, against a bar of 0.50 and 1.60 for predicting no change"}}, "known_limit": "Against 12 measured cases on GaN and SiC, ten of this method's conduction edges were within about 0.8 eV, as often high as low. MgO's was about 3 eV too low, and that of an oxide of Al and Ti 1.5 eV too high. So a change in the barrier for electrons between insulators was no better than predicting none.", "caveats": ["By our own rule, a cell is partly crystallised if its cations' strongest Bragg peak is over half a perfect crystal's. Glassy ones have 0.15 to 0.4 of it, and some lie between.", "The hybrid's gaps of these glasses can miss those of real films by about 2 eV either way. Silica's is 9.9 eV against a measured 8.9 (Afanas'ev and Stesmans, 2000), and MgO's barriers on GaN are 2.3 eV for holes and 0.1 for electrons, against a measured 1.2 and 2.8 (Supardan and colleagues, 2019)."], "quench_ps": 14.1, "partly_crystallised": false, "density_g_cm3": 2.589, "optical_permittivity_zz": 2.514, "gap_ev": {"r2scan": 4.628, "hse06": 5.641, "dielectric_dependent_pbe0": 7.773, "dielectric_dependent_pbe0_with_vibrations": 7.346}, "cations": {"Ca": {"anions_around": 5.696, "median_bond_angstrom": 2.384}, "Si": {"anions_around": 4.0, "median_bond_angstrom": 1.627}}, "largest_force_left_ev_angstrom": 0.038, "structure_from_learned_potential": {"lattice_angstrom": [[11.954, 0.0, 0.0], [0.0, 11.954, 0.0], [0.0, 0.0, 11.954]], "sites_fractional": [["O", 0.8498, 0.1258, 0.635], ["Si", 0.7475, 0.8286, 0.1014], ["Si", 0.9847, 0.1605, 0.5952], ["O", 0.9807, 0.672, 0.2326], ["O", 0.9579, 0.3574, 0.9037], ["O", 0.1376, 0.4069, 0.7545], ["O", 0.5357, 0.0886, 0.0411], ["Ca", 0.1182, 0.9451, 0.5343], ["O", 0.0187, 0.3321, 0.2504], ["O", 0.6268, 0.8499, 0.1568], ["O", 0.7506, 0.3037, 0.7267], ["O", 0.285, 0.0479, 0.5036], ["O", 0.2547, 0.3993, 0.1707], ["O", 0.7508, 0.2661, 0.333], ["O", 0.2959, 0.359, 0.4641], ["Si", 0.4908, 0.4411, 0.7804], ["Si", 0.7845, 0.1706, 0.7482], ["O", 0.0204, 0.7941, 0.754], ["O", 0.0775, 0.1134, 0.6825], ["Si", 0.2487, 0.3651, 0.8148], ["Ca", 0.1397, 0.7103, 0.3703], ["Ca", 0.8617, 0.0582, 0.005], ["Si", 0.5633, 0.4021, 0.1889], ["Si", 0.2765, 0.489, 0.4301], ["Ca", 0.2241, 0.629, 0.9543], ["O", 0.4464, 0.889, 0.5066], ["Ca", 0.4432, 0.1966, 0.9138], ["Ca", 0.0573, 0.1905, 0.8663], ["Ca", 0.8336, 0.724, 0.884], ["O", 0.2968, 0.5804, 0.5278], ["O", 0.2171, 0.6854, 0.7622], ["O", 0.6646, 0.1108, 0.7655], ["O", 0.9895, 0.2939, 0.5751], ["O", 0.9566, 0.6069, 0.6478], ["O", 0.4682, 0.023, 0.8196], ["Ca", 0.9543, 0.0344, 0.3088], ["O", 0.8674, 0.1548, 0.8483], ["O", 0.1207, 0.2626, 0.0649], ["O", 0.3987, 0.9797, 0.314], ["Si", 0.3427, 0.949, 0.4315], ["O", 0.2169, 0.8975, 0.7019], ["Ca", 0.7163, 0.396, 0.945], ["O", 0.2652, 0.6092, 0.1381], ["O", 0.3558, 0.4348, 0.7635], ["Ca", 0.1506, 0.5512, 0.6403], ["O", 0.5318, 0.5691, 0.7818], ["O", 0.4604, 0.4796, 0.1449], ["O", 0.5738, 0.4003, 0.3277], ["Si", 0.6977, 0.3842, 0.3873], ["Ca", 0.8394, 0.3098, 0.1691], ["Ca", 0.8007, 0.5818, 0.2003], ["Ca", 0.5819, 0.9318, 0.3148], ["O", 0.7742, 0.7021, 0.0645], ["O", 0.5097, 0.747, 0.6521], ["O", 0.1405, 0.1522, 0.267], ["Si", 0.9896, 0.7367, 0.6301], ["O", 0.9483, 0.1503, 0.1529], ["Ca", 0.553, 0.916, 0.9698], ["Si", 0.6783, 0.3836, 0.6378], ["O", 0.3341, 0.2213, 0.0602], ["O", 0.7012, 0.7166, 0.748], ["Si", 0.5459, 0.0606, 0.717], ["Si", 0.2468, 0.3192, 0.0592], ["O", 0.3557, 0.5279, 0.3251], ["O", 0.6026, 0.9548, 0.6453], ["Si", 0.3367, 0.5111, 0.1927], ["Ca", 0.7856, 0.9597, 0.5515], ["O", 0.2244, 0.9603, 0.0794], ["O", 0.7778, 0.0434, 0.3866], ["O", 0.7477, 0.4941, 0.6433], ["O", 0.2668, 0.231, 0.8155], ["O", 0.0622, 0.5532, 0.9828], ["Si", 0.5696, 0.7009, 0.7748], ["O", 0.6714, 0.0992, 0.2143], ["Ca", 0.1126, 0.2986, 0.4172], ["O", 0.0351, 0.8358, 0.0848], ["Si", 0.6176, 0.169, 0.1077], ["O", 0.5773, 0.1334, 0.4092], ["O", 0.542, 0.2719, 0.1573], ["Si", 0.6931, 0.1397, 0.3458], ["O", 0.7745, 0.4899, 0.3715], ["O", 0.7569, 0.9029, 0.9867], ["O", 0.8527, 0.5371, 0.8861], ["Si", 0.9773, 0.805, 0.2043], ["O", 0.6681, 0.3346, 0.5115], ["Si", 0.5564, 0.8485, 0.573], ["O", 0.1453, 0.5045, 0.3889], ["O", 0.6794, 0.4419, 0.1349], ["Ca", 0.0754, 0.5089, 0.1823], ["O", 0.2531, 0.403, 0.9503], ["Si", 0.1191, 0.92, 0.0113], ["O", 0.9025, 0.4644, 0.092], ["O", 0.6553, 0.8174, 0.4884], ["O", 0.0002, 0.0875, 0.481], ["O", 0.1659, 0.8264, 0.9161], ["O", 0.5448, 0.386, 0.6657], ["Ca", 0.303, 0.0788, 0.1838], ["Ca", 0.2856, 0.0816, 0.6948], ["Si", 0.1569, 0.8066, 0.782], ["Ca", 0.4656, 0.2586, 0.4975], ["O", 0.4719, 0.1456, 0.6455], ["Ca", 0.9226, 0.4293, 0.7203], ["O", 0.102, 0.7412, 0.555], ["O", 0.8904, 0.8092, 0.5756], ["Si", 0.0611, 0.2212, 0.1834], ["O", 0.0437, 0.0156, 0.9528], ["O", 0.255, 0.8456, 0.4326], ["O", 0.5186, 0.7652, 0.8772], ["Si", 0.951, 0.4792, 0.9636], ["Ca", 0.7633, 0.66, 0.5724], ["O", 0.7236, 0.2191, 0.0393], ["O", 0.8497, 0.8633, 0.1937], ["Ca", 0.3166, 0.7512, 0.5988], ["O", 0.5368, 0.3685, 0.8833], ["O", 0.0364, 0.8669, 0.3096]]}, "structure_after_r2scan": {"lattice_angstrom": [[11.955, 0.243, 0.025], [0.243, 11.715, 0.215], [0.025, 0.215, 12.244]], "sites_fractional": [["O", 0.8718, 0.1357, 0.6302], ["Si", 0.7484, 0.831, 0.0938], ["Si", 0.0004, 0.1806, 0.5951], ["O", 0.9646, 0.6685, 0.2232], ["O", 0.9583, 0.3534, 0.8988], ["O", 0.1445, 0.4176, 0.7622], ["O", 0.5275, 0.0779, 0.0626], ["Ca", 0.1242, 0.9637, 0.5541], ["O", 0.0182, 0.33, 0.2484], ["O", 0.6321, 0.8363, 0.1607], ["O", 0.7546, 0.3072, 0.7176], ["O", 0.3033, 0.0644, 0.5088], ["O", 0.2487, 0.3994, 0.1717], ["O", 0.7359, 0.2491, 0.3344], ["O", 0.2949, 0.3554, 0.4549], ["Si", 0.5002, 0.438, 0.7866], ["Si", 0.7946, 0.1716, 0.7367], ["O", 0.0284, 0.8177, 0.7487], ["O", 0.0909, 0.1219, 0.6818], ["Si", 0.2542, 0.3689, 0.8225], ["Ca", 0.1381, 0.719, 0.3751], ["Ca", 0.8631, 0.0561, 0.0119], ["Si", 0.5571, 0.3986, 0.1887], ["Si", 0.2698, 0.4893, 0.4227], ["Ca", 0.215, 0.6209, 0.9476], ["O", 0.4375, 0.8731, 0.5028], ["Ca", 0.4472, 0.1972, 0.9272], ["Ca", 0.0586, 0.1895, 0.8662], ["Ca", 0.8344, 0.7248, 0.881], ["O", 0.285, 0.5816, 0.5172], ["O", 0.2142, 0.6823, 0.7551], ["O", 0.6834, 0.0997, 0.7196], ["O", 0.0005, 0.3176, 0.5843], ["O", 0.9533, 0.6267, 0.6627], ["O", 0.4959, 0.04, 0.8332], ["Ca", 0.9807, 0.0379, 0.3172], ["O", 0.8599, 0.1508, 0.847], ["O", 0.1186, 0.2691, 0.0639], ["O", 0.4016, 0.9897, 0.3214], ["Si", 0.3416, 0.9574, 0.4349], ["O", 0.2313, 0.9007, 0.7022], ["Ca", 0.7207, 0.3818, 0.9519], ["O", 0.2535, 0.612, 0.1278], ["O", 0.3648, 0.4325, 0.7739], ["Ca", 0.1417, 0.5511, 0.6344], ["O", 0.5374, 0.5665, 0.8045], ["O", 0.4512, 0.4779, 0.1438], ["O", 0.5686, 0.4027, 0.3237], ["Si", 0.6916, 0.3748, 0.3816], ["Ca", 0.8352, 0.3075, 0.1851], ["Ca", 0.7895, 0.5778, 0.1889], ["Ca", 0.5788, 0.9104, 0.3173], ["O", 0.7818, 0.7047, 0.0543], ["O", 0.5081, 0.7333, 0.6528], ["O", 0.1486, 0.145, 0.2568], ["Si", 0.9869, 0.7575, 0.6355], ["O", 0.9521, 0.1492, 0.1552], ["Ca", 0.5462, 0.9107, 0.9741], ["Si", 0.6808, 0.3905, 0.6278], ["O", 0.3332, 0.2199, 0.0661], ["O", 0.6946, 0.7208, 0.7591], ["Si", 0.5511, 0.0649, 0.7166], ["Si", 0.2442, 0.3216, 0.0627], ["O", 0.3433, 0.5346, 0.3173], ["O", 0.5773, 0.9461, 0.6509], ["Si", 0.3267, 0.5133, 0.1886], ["Ca", 0.7598, 0.9824, 0.5596], ["O", 0.2345, 0.9463, 0.071], ["O", 0.8071, 0.0356, 0.3881], ["O", 0.7532, 0.4994, 0.6223], ["O", 0.2694, 0.231, 0.8277], ["O", 0.0503, 0.552, 0.9794], ["Si", 0.5631, 0.7015, 0.7813], ["O", 0.6569, 0.0778, 0.2347], ["Ca", 0.11, 0.3035, 0.411], ["O", 0.0454, 0.8225, 0.0758], ["Si", 0.6118, 0.1542, 0.1256], ["O", 0.6019, 0.0948, 0.4404], ["O", 0.5371, 0.2644, 0.1694], ["Si", 0.701, 0.1164, 0.3551], ["O", 0.7808, 0.4632, 0.344], ["O", 0.7433, 0.9123, 0.9828], ["O", 0.8439, 0.5342, 0.8831], ["Si", 0.9762, 0.8023, 0.1898], ["O", 0.6661, 0.3373, 0.5082], ["Si", 0.5472, 0.8422, 0.5757], ["O", 0.1378, 0.5074, 0.3848], ["O", 0.6699, 0.4363, 0.1291], ["Ca", 0.0656, 0.511, 0.1753], ["O", 0.2555, 0.4078, 0.9542], ["Si", 0.1266, 0.9124, 0.0076], ["O", 0.893, 0.4529, 0.0836], ["O", 0.6511, 0.819, 0.4954], ["O", 0.0294, 0.123, 0.4778], ["O", 0.1729, 0.824, 0.9093], ["O", 0.5527, 0.4016, 0.669], ["Ca", 0.3084, 0.065, 0.1738], ["Ca", 0.2908, 0.0916, 0.7019], ["Si", 0.1642, 0.8105, 0.7786], ["Ca", 0.4438, 0.2169, 0.4808], ["O", 0.4685, 0.1527, 0.6508], ["Ca", 0.9157, 0.439, 0.7225], ["O", 0.0943, 0.7549, 0.5541], ["O", 0.8818, 0.8334, 0.5894], ["Si", 0.0631, 0.2203, 0.1799], ["O", 0.0485, 0.0158, 0.9558], ["O", 0.242, 0.8684, 0.435], ["O", 0.5012, 0.7742, 0.8699], ["Si", 0.9445, 0.474, 0.9601], ["Ca", 0.764, 0.6797, 0.5908], ["O", 0.7205, 0.2013, 0.061], ["O", 0.8541, 0.8744, 0.1697], ["Ca", 0.3147, 0.7447, 0.5967], ["O", 0.5488, 0.3529, 0.8823], ["O", 0.0369, 0.8605, 0.2902]]}, "run_times": ["r²SCAN and HSE06 on the channel's crystal in our DFT code (4 atoms): 11 s on 16 vCPUs (Intel Xeon).", "melt, quench and vibrations of the glass with PET-MAD, 6 runs (115 atoms): 2,171 to 2,565 s each on 4 vCPUs (AMD EPYC).", "r²SCAN relaxation of the glass in our DFT code, 6 runs (115 atoms): 167 to 772 s each on 16 vCPUs (AMD EPYC, Intel Xeon).", "levels of the glass in our DFT code, once with HSE06 and twice with dielectric-dependent PBE0, 6 runs (115 atoms): 275 to 864 s each on 16 vCPUs (AMD EPYC, Intel Xeon).", "melt and quench of the insulator on the channel with PET-MAD, 10 runs (297 atoms): 1,211 to 1,948 s each on 16 vCPUs (AMD EPYC).", "r²SCAN relaxation of the stack in our DFT code, 10 runs (387 atoms): 378 to 1,116 s each on 16 vCPUs (AMD EPYC, Intel Xeon)."]}